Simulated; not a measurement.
{"material": "amorphous Mg₀.₇Hf₀.₃O₁.₃ on monolayer MoS₂", "family": "amorphous insulators on monolayer channels", "design": {"channel": "MoS2", "host": "Mg", "guest": "Hf", "share": 0.3, "nitrogen": 0}, "what": "one periodic stack of amorphous Mg₀.₇Hf₀.₃O₁.₃ and monolayer MoS₂, with two interfaces", "formula": "Hf17Mg39Mo12H8O77S24", "method": "A stack is periodic, with one perfect trigonal prismatic sheet of 12 formula units between the two faces of a film of the insulator. The film was melted and quenched alone by the learned potential PET-MAD, with every mass set to 25 u, and four hydrogens on each face, which extra anions balance (two H₂O in an oxide). Restraints kept it within 21 Å, the anions apart, and each hydrogen on an anion near its face. That potential, with D3's dispersion, laid the sheet on the film and set the stack's height. Then r²SCAN+rVV10 relaxed its atoms for up to about eight steps at Γ, and r²SCAN at one other k-point lined up the sheet and the film's middle by the potentials at their atoms. The insulator's edges are medians over 6 cells of the glass alone, which PET-MAD quenched and r²SCAN relaxed. They are from PBE0 with 1/ε∞ of exact exchange, in one snapshot of PET-MAD's zero-point and 300 K vibrations. The sheet is cut from the 2H crystal, as r²SCAN+rVV10 relaxes that. Its edges are the free sheet's in HSE06, each moved as spin–orbit coupling moves r²SCAN's. The code is our DFT code, but for the crystal, the spin–orbit shifts and the glass's ε∞, which are VASP's.", "check_against_measurements": {"summary": "This method failed its check, against 20 barriers for holes by photoemission on MoS₂ and WS₂ of one or more layers. A change of insulator was 1.31 eV off (root mean square), where 0.5 was allowed and predicting no change gives 1.28. The values were 1.0 eV off, and the worst, one each of TiO₂ and ZnO, 2.5 eV. Three changes of channel on silica were 0.95 eV off, against 0.57. Six conduction edges by internal photoemission were from 0.4 eV too low to 1.4 eV too high. These figures are from before hydrogen was tethered to the anions in the melt. The channel's gap, which the barrier for electrons subtracts, is unchecked, as are the density, the permittivity and the bonds.", "properties": {}}, "caveats": ["The barriers rest on the dipoles of the film's faces, which the potential and the assumed amount of hydrogen set, and the standard errors leave that out. The potential feels no long-range field, and nothing keeps a film unpolarised. So a stack's barriers are for the film's middle, between faces whose own can differ by 2 eV. An insulator that is grown on a sheet may meet it quite differently, and its screening of the sheet's gap isn't included.", "A stack has a gap if r²SCAN gives it over 0.3 eV at its one k-point. The others are averaged in, and the mean is unsound if they are the majority.", "By our own rule, a cell is partly crystallised if its cations' strongest Bragg peak is over half a perfect crystal's. Glassy ones have 0.15 to 0.4 of it, and some lie between.", "The hybrid's gaps of these glasses can miss those of real films by about 2 eV either way. Silica's is 9.9 eV against a measured 8.9 (Afanas'ev and Stesmans, 2000).", "The quick quench leaves defects in some films, such as molecules of water, or silicon with under four anions."], "this_stack": {"electron_barrier_ev": 3.348, "hole_barrier_ev": 0.559, "r2scan_gap_at_one_k_point_ev": 0.945}, "mean_of_all_stacks": {"electron_barrier_ev": 3.022, "hole_barrier_ev": 0.886, "percent_with_a_gap": 100.0}, "partly_crystallised": false, "strongest_bragg_peak_of_the_cations": 0.199, "closest_pair_across_without_hydrogen": {"atoms": "S–O", "angstrom": 3.02}, "hydrogens_on_no_anion": 0, "oxygens_with_two_or_more_hydrogens": 0, "quench_ps": 15.3, "structure_from_learned_potential": {"lattice_angstrom": [[11.0, 0.0, 0.0], [-5.5, 9.526, 0.0], [0.0, 0.0, 25.713]], "sites_fractional": [["Mo", 0.1809, 0.6576, 0.0593], ["S", 0.8501, 0.3248, 0.9981], ["S", 0.8474, 0.3244, 0.1192], ["Mo", 0.3467, 0.9902, 0.0586], ["S", 0.0151, 0.6584, 0.9986], ["S", 0.0138, 0.6573, 0.1194], ["Mo", 0.1826, 0.1576, 0.0599], ["S", 0.8481, 0.8243, 0.9987], ["S", 0.8477, 0.8236, 0.1199], ["Mo", 0.3478, 0.491, 0.0596], ["S", 0.015, 0.1558, 0.0007], ["S", 0.0143, 0.1576, 0.1198], ["Mo", 0.5147, 0.8239, 0.0593], ["S", 0.182, 0.4914, 0.999], ["S", 0.1816, 0.4921, 0.1199], ["Mo", 0.5147, 0.3257, 0.0585], ["S", 0.1803, 0.9913, 0.9986], ["S", 0.1809, 0.9901, 0.1197], ["Mo", 0.6812, 0.6573, 0.0591], ["S", 0.3472, 0.325, 0.999], ["S", 0.3495, 0.3253, 0.1198], ["Mo", 0.8472, 0.9892, 0.0597], ["S", 0.5138, 0.6572, 0.9988], ["S", 0.5148, 0.6579, 0.1199], ["Mo", 0.6832, 0.1569, 0.0582], ["S", 0.3475, 0.8236, 0.9986], ["S", 0.3479, 0.8251, 0.1198], ["Mo", 0.8483, 0.4911, 0.0586], ["S", 0.5141, 0.1578, 0.9985], ["S", 0.5173, 0.159, 0.1174], ["Mo", 0.0142, 0.824, 0.0591], ["S", 0.6819, 0.4911, 0.9984], ["S", 0.6818, 0.4907, 0.119], ["Mo", 0.0154, 0.325, 0.0596], ["S", 0.682, 0.9886, 0.9987], ["S", 0.6815, 0.9911, 0.1195], ["O", 0.3316, 0.2404, 0.7429], ["O", 0.348, 0.4656, 0.432], ["O", 0.1126, 0.0242, 0.8024], ["Mg", 0.582, 0.0006, 0.5319], ["Mg", 0.1212, 0.1808, 0.8433], ["Mg", 0.0262, 0.8056, 0.5147], ["O", 0.698, 0.4198, 0.7066], ["O", 0.3538, 0.058, 0.3991], ["Mg", 0.4544, 0.9405, 0.3916], ["O", 0.0144, 0.8851, 0.3714], ["O", 0.4942, 0.7892, 0.411], ["O", 0.7442, 0.4196, 0.598], ["Hf", 0.3402, 0.5938, 0.38], ["Mg", 0.0184, 0.5538, 0.4447], ["Mg", 0.4568, 0.7605, 0.592], ["O", 0.5526, 0.2626, 0.8232], ["O", 0.6345, 0.9047, 0.6868], ["Mg", 0.228, 0.1673, 0.5875], ["Hf", 0.1136, 0.1078, 0.7281], ["Mg", 0.4226, 0.5215, 0.6332], ["Mg", 0.8263, 0.0954, 0.2609], ["Mg", 0.9865, 0.5403, 0.7828], ["Mg", 0.0029, 0.0539, 0.418], ["O", 0.8299, 0.7511, 0.6721], ["O", 0.6657, 0.1292, 0.8932], ["O", 0.9383, 0.4382, 0.5128], ["Mg", 0.9292, 0.2529, 0.7625], ["Hf", 0.1176, 0.5516, 0.5669], ["O", 0.1295, 0.2838, 0.7772], ["O", 0.1932, 0.4434, 0.3318], ["O", 0.9232, 0.0979, 0.7122], ["O", 0.8683, 0.3605, 0.8142], ["Mg", 0.0039, 0.9976, 0.309], ["Mg", 0.6476, 0.852, 0.4644], ["Hf", 0.965, 0.18, 0.6326], ["Hf", 0.5887, 0.0655, 0.8191], ["O", 0.2067, 0.6392, 0.4171], ["O", 0.4072, 0.1132, 0.2284], ["O", 0.8896, 0.3738, 0.4065], ["O", 0.3378, 0.8794, 0.3215], ["Mg", 0.3114, 0.9425, 0.5524], ["O", 0.2094, 0.0658, 0.2996], ["Mg", 0.0528, 0.8282, 0.7746], ["O", 0.5815, 0.6858, 0.6061], ["O", 0.6142, 0.0018, 0.3389], ["O", 0.3129, 0.2325, 0.8707], ["Hf", 0.3308, 0.4403, 0.757], ["O", 0.8727, 0.7095, 0.5628], ["Mg", 0.5851, 0.703, 0.8316], ["O", 0.6421, 0.1481, 0.426], ["O", 0.4087, 0.9506, 0.4839], ["O", 0.4354, 0.5043, 0.819], ["O", 0.7043, 0.6646, 0.3628], ["O", 0.4957, 0.5065, 0.7055], ["O", 0.9848, 0.9362, 0.4778], ["O", 0.1672, 0.74, 0.5326], ["O", 0.768, 0.0528, 0.5013], ["Hf", 0.6615, 0.8443, 0.345], ["O", 0.2848, 0.5984, 0.6213], ["Mg", 0.6761, 0.6635, 0.5469], ["Hf", 0.4759, 0.1575, 0.4624], ["Hf", 0.7262, 0.627, 0.7272], ["O", 0.0427, 0.1628, 0.2505], ["Mg", 0.7153, 0.2226, 0.3562], ["O", 0.9822, 0.4286, 0.7201], ["O", 0.7747, 0.1959, 0.6492], ["O", 0.292, 0.5961, 0.7386], ["O", 0.5193, 0.33, 0.422], ["O", 0.8717, 0.2392, 0.3152], ["O", 0.0264, 0.6138, 0.6389], ["Hf", 0.0175, 0.3118, 0.3672], ["O", 0.4763, 0.9506, 0.5984], ["Mg", 0.5352, 0.4949, 0.4545], ["Hf", 0.5002, 0.0212, 0.2781], ["Mg", 0.74, 0.9462, 0.7531], ["Mg", 0.5715, 0.5513, 0.307], ["O", 0.7101, 0.7621, 0.7729], ["O", 0.4145, 0.3563, 0.3047], ["Hf", 0.5444, 0.2986, 0.5748], ["Hf", 0.8554, 0.4116, 0.6567], ["Mg", 0.705, 0.3376, 0.7735], ["O", 0.4161, 0.3484, 0.6133], ["O", 0.9178, 0.6502, 0.4601], ["Mg", 0.7336, 0.8412, 0.6414], ["O", 0.4723, 0.1592, 0.6484], ["O", 0.5142, 0.7982, 0.521], ["Mg", 0.9884, 0.7776, 0.6273], ["Hf", 0.846, 0.758, 0.4187], ["Mg", 0.1846, 0.3529, 0.4892], ["O", 0.7928, 0.0874, 0.8105], ["Mg", 0.204, 0.9273, 0.3521], ["O", 0.0732, 0.1655, 0.3557], ["Mg", 0.4269, 0.2352, 0.3576], ["O", 0.0342, 0.2502, 0.8894], ["O", 0.1508, 0.2014, 0.6565], ["O", 0.8782, 0.6357, 0.771], ["O", 0.0117, 0.3805, 0.6166], ["O", 0.6807, 0.6931, 0.4712], ["Hf", 0.3441, 0.7974, 0.7677], ["O", 0.6412, 0.0334, 0.2316], ["O", 0.6399, 0.213, 0.5215], ["O", 0.1708, 0.9533, 0.5981], ["O", 0.636, 0.5979, 0.8823], ["O", 0.3713, 0.1561, 0.5314], ["O", 0.1139, 0.9333, 0.7065], ["Mg", 0.3351, 0.7342, 0.4821], ["Mg", 0.2782, 0.9811, 0.663], ["O", 0.8611, 0.9976, 0.5984], ["O", 0.4862, 0.6676, 0.3202], ["Mg", 0.2133, 0.2777, 0.299], ["O", 0.5656, 0.2126, 0.3116], ["Mg", 0.3442, 0.1322, 0.8071], ["Hf", 0.8165, 0.243, 0.4736], ["O", 0.5261, 0.8497, 0.8095], ["O", 0.6493, 0.5044, 0.2471], ["O", 0.8076, 0.9219, 0.2918], ["Hf", 0.5751, 0.0434, 0.6705], ["O", 0.6303, 0.1373, 0.745], ["O", 0.7948, 0.9222, 0.4069], ["O", 0.2354, 0.5344, 0.5162], ["O", 0.3797, 0.9758, 0.8087], ["O", 0.6015, 0.4587, 0.5243], ["Mg", 0.9336, 0.0407, 0.5268], ["Mg", 0.522, 0.3082, 0.2551], ["O", 0.1495, 0.7208, 0.7884], ["O", 0.369, 0.8933, 0.701], ["Mg", 0.8603, 0.2336, 0.8684], ["Mg", 0.1569, 0.5641, 0.6805], ["Mg", 0.4818, 0.3186, 0.6873], ["O", 0.0985, 0.2146, 0.5515], ["Mg", 0.5124, 0.4016, 0.8598], ["Mg", 0.8147, 0.5251, 0.5289], ["O", 0.0063, 0.2376, 0.4467], ["H", 0.7314, 0.5601, 0.2268], ["H", 0.2582, 0.0671, 0.2679], ["H", 0.3908, 0.0876, 0.1923], ["H", 0.0635, 0.1519, 0.215], ["H", 0.0761, 0.2875, 0.9226], ["H", 0.6213, 0.1573, 0.9191], ["H", 0.7116, 0.6334, 0.9069], ["H", 0.3034, 0.1873, 0.9038]]}, "structure_after_r2scan": {"lattice_angstrom": [[11.0, 0.0, 0.0], [-5.5, 9.526, 0.0], [0.0, 0.0, 25.713]], "sites_fractional": [["Mo", 0.2202, 0.6228, 0.0635], ["S", 0.8862, 0.2891, 0.0027], ["S", 0.887, 0.2885, 0.1243], ["Mo", 0.3872, 0.9559, 0.0639], ["S", 0.0534, 0.6221, 0.0026], ["S", 0.0533, 0.6224, 0.1241], ["Mo", 0.2208, 0.1225, 0.0633], ["S", 0.8857, 0.7879, 0.0022], ["S", 0.886, 0.7886, 0.1241], ["Mo", 0.387, 0.4569, 0.0634], ["S", 0.0541, 0.1216, 0.0027], ["S", 0.0533, 0.1218, 0.1232], ["Mo", 0.554, 0.7898, 0.0639], ["S", 0.2205, 0.4566, 0.0025], ["S", 0.2197, 0.4557, 0.1242], ["Mo", 0.5539, 0.2888, 0.0637], ["S", 0.2206, 0.9556, 0.0026], ["S", 0.2185, 0.9546, 0.1238], ["Mo", 0.7194, 0.6221, 0.0634], ["S", 0.3881, 0.2899, 0.0028], ["S", 0.3871, 0.2907, 0.1241], ["Mo", 0.8859, 0.9548, 0.0629], ["S", 0.5532, 0.6236, 0.003], ["S", 0.5535, 0.6228, 0.1245], ["Mo", 0.7202, 0.1219, 0.0634], ["S", 0.3875, 0.7898, 0.003], ["S", 0.387, 0.7893, 0.1248], ["Mo", 0.8869, 0.4556, 0.0634], ["S", 0.5524, 0.1218, 0.0035], ["S", 0.5559, 0.1226, 0.1243], ["Mo", 0.0525, 0.7883, 0.0631], ["S", 0.7199, 0.4553, 0.0026], ["S", 0.7208, 0.4558, 0.1242], ["Mo", 0.0536, 0.2891, 0.0631], ["S", 0.7195, 0.9554, 0.0023], ["S", 0.7211, 0.9564, 0.1246], ["O", 0.3234, 0.252, 0.7435], ["O", 0.3376, 0.4756, 0.4298], ["O", 0.1043, 0.033, 0.8026], ["Mg", 0.571, 0.0085, 0.5308], ["Mg", 0.1098, 0.1868, 0.8432], ["Mg", 0.0139, 0.8128, 0.513], ["O", 0.688, 0.4272, 0.7062], ["O", 0.343, 0.0666, 0.3974], ["Mg", 0.4498, 0.9548, 0.3896], ["O", 0.0039, 0.8934, 0.3698], ["O", 0.4847, 0.7997, 0.4079], ["O", 0.7344, 0.4265, 0.5968], ["Hf", 0.3292, 0.6038, 0.3782], ["Mg", 0.0054, 0.5612, 0.443], ["Mg", 0.4448, 0.7668, 0.5901], ["O", 0.5449, 0.2753, 0.8247], ["O", 0.6245, 0.9126, 0.6875], ["Mg", 0.2183, 0.1769, 0.5872], ["Hf", 0.1059, 0.1188, 0.7277], ["Mg", 0.4125, 0.5304, 0.6335], ["Mg", 0.8152, 0.1045, 0.2604], ["Mg", 0.979, 0.5492, 0.7818], ["Mg", 0.9908, 0.0638, 0.4171], ["O", 0.8202, 0.7588, 0.6718], ["O", 0.6605, 0.1503, 0.8931], ["O", 0.9271, 0.4459, 0.5113], ["Mg", 0.9206, 0.2617, 0.7614], ["Hf", 0.1055, 0.5592, 0.5659], ["O", 0.12, 0.2935, 0.7783], ["O", 0.1819, 0.4527, 0.3301], ["O", 0.9149, 0.1066, 0.7123], ["O", 0.862, 0.3693, 0.8143], ["Mg", 0.9909, 0.0041, 0.3083], ["Mg", 0.636, 0.8608, 0.4624], ["Hf", 0.9556, 0.1887, 0.6318], ["Hf", 0.582, 0.0708, 0.8187], ["O", 0.1942, 0.6459, 0.4155], ["O", 0.4022, 0.1248, 0.2255], ["O", 0.8765, 0.381, 0.4051], ["O", 0.3299, 0.8918, 0.318], ["Mg", 0.2994, 0.9507, 0.5517], ["O", 0.1959, 0.0731, 0.2973], ["Mg", 0.0423, 0.8369, 0.7738], ["O", 0.5701, 0.694, 0.6052], ["O", 0.608, 0.0123, 0.3351], ["O", 0.303, 0.2444, 0.8713], ["Hf", 0.321, 0.4502, 0.7571], ["O", 0.8605, 0.7174, 0.5614], ["Mg", 0.5762, 0.7125, 0.8302], ["O", 0.6289, 0.1522, 0.424], ["O", 0.397, 0.9591, 0.483], ["O", 0.4214, 0.5154, 0.82], ["O", 0.6948, 0.6747, 0.3597], ["O", 0.4877, 0.5168, 0.7064], ["O", 0.9724, 0.9445, 0.4766], ["O", 0.1557, 0.7484, 0.5319], ["O", 0.7578, 0.0612, 0.5], ["Hf", 0.651, 0.8507, 0.343], ["O", 0.2734, 0.606, 0.6205], ["Mg", 0.6639, 0.6723, 0.5453], ["Hf", 0.4642, 0.1652, 0.4616], ["Hf", 0.7169, 0.6343, 0.7267], ["O", 0.031, 0.1751, 0.2483], ["Mg", 0.707, 0.235, 0.3552], ["O", 0.9732, 0.4374, 0.7192], ["O", 0.7655, 0.2034, 0.6499], ["O", 0.2824, 0.6054, 0.7385], ["O", 0.5107, 0.3386, 0.4208], ["O", 0.8627, 0.2505, 0.3135], ["O", 0.0159, 0.622, 0.6379], ["Hf", 0.007, 0.3216, 0.3659], ["O", 0.468, 0.9591, 0.5981], ["Mg", 0.5233, 0.5022, 0.4535], ["Hf", 0.4944, 0.0312, 0.2761], ["Mg", 0.7359, 0.9548, 0.7523], ["Mg", 0.5585, 0.5594, 0.3054], ["O", 0.7035, 0.7705, 0.7727], ["O", 0.4023, 0.3636, 0.303], ["Hf", 0.534, 0.3078, 0.5741], ["Hf", 0.8448, 0.4191, 0.6556], ["Mg", 0.6961, 0.3466, 0.7739], ["O", 0.4071, 0.3575, 0.6136], ["O", 0.9058, 0.6583, 0.4584], ["Mg", 0.722, 0.8481, 0.6412], ["O", 0.4632, 0.1676, 0.6489], ["O", 0.5027, 0.8064, 0.5191], ["Mg", 0.9773, 0.7853, 0.6256], ["Hf", 0.8351, 0.7668, 0.4169], ["Mg", 0.1715, 0.3609, 0.4887], ["O", 0.7866, 0.0931, 0.8113], ["Mg", 0.194, 0.9357, 0.3502], ["O", 0.0604, 0.1738, 0.3541], ["Mg", 0.4185, 0.2446, 0.3565], ["O", 0.0183, 0.243, 0.8942], ["O", 0.143, 0.2133, 0.6567], ["O", 0.8678, 0.6417, 0.771], ["O", 0.9983, 0.3867, 0.6144], ["O", 0.6694, 0.7017, 0.4689], ["Hf", 0.3351, 0.8069, 0.7674], ["O", 0.6327, 0.0426, 0.2264], ["O", 0.6295, 0.2223, 0.5197], ["O", 0.161, 0.9631, 0.5979], ["O", 0.6303, 0.6064, 0.8813], ["O", 0.3606, 0.1651, 0.5307], ["O", 0.1054, 0.9445, 0.7064], ["Mg", 0.3222, 0.7425, 0.4809], ["Mg", 0.2684, 0.9901, 0.6626], ["O", 0.8505, 0.0055, 0.5986], ["O", 0.474, 0.6758, 0.3175], ["Mg", 0.2005, 0.2858, 0.2978], ["O", 0.5569, 0.2225, 0.3094], ["Mg", 0.3364, 0.1414, 0.8066], ["Hf", 0.8042, 0.2507, 0.4723], ["O", 0.5167, 0.8568, 0.8101], ["O", 0.6337, 0.5135, 0.2431], ["O", 0.796, 0.9294, 0.289], ["Hf", 0.5657, 0.0511, 0.6699], ["O", 0.6223, 0.1455, 0.746], ["O", 0.7837, 0.9311, 0.4046], ["O", 0.2246, 0.5429, 0.5155], ["O", 0.3735, 0.9858, 0.8088], ["O", 0.5893, 0.4673, 0.5236], ["Mg", 0.9211, 0.047, 0.5267], ["Mg", 0.5097, 0.3166, 0.2537], ["O", 0.1412, 0.731, 0.7878], ["O", 0.3592, 0.9027, 0.7011], ["Mg", 0.8552, 0.241, 0.8672], ["Mg", 0.148, 0.576, 0.6799], ["Mg", 0.4728, 0.3279, 0.6872], ["O", 0.0857, 0.2222, 0.5515], ["Mg", 0.5008, 0.4122, 0.8577], ["Mg", 0.8027, 0.5327, 0.5278], ["O", 0.9953, 0.2474, 0.4452], ["H", 0.726, 0.5683, 0.2291], ["H", 0.2462, 0.0747, 0.2661], ["H", 0.3653, 0.0865, 0.1919], ["H", 0.0534, 0.1564, 0.2141], ["H", 0.0792, 0.3066, 0.9203], ["H", 0.6245, 0.2098, 0.9043], ["H", 0.7221, 0.6427, 0.8959], ["H", 0.2964, 0.1961, 0.9034]]}, "definitions": "The barrier for holes is the channel's valence edge less the insulator's, and that for electrons is the insulator's conduction edge less the channel's. By our own rule, the glass's valence edge passes over one filled level for every 20 anions, which in oxides usually puts it 0.2 to 0.7 eV under the highest, and with nitrogen can put it further. Its conduction edge passes over up to as many empty levels that are spread over fewer than ten atoms.", "run_times": ["r²SCAN and HSE06 on the channel in our DFT code, 2 runs (3 to 12 atoms): 8 to 30 s each on 16 vCPUs (AMD EPYC, Intel Xeon).", "melt, quench and vibrations of the glass with PET-MAD, 6 runs (115 atoms): 2,476 to 5,601 s each on 4 vCPUs (AMD EPYC).", "r²SCAN relaxation of the glass in our DFT code, 6 runs (115 atoms): 113 to 581 s each on 16 vCPUs (AMD EPYC, Intel Xeon).", "levels of the glass in our DFT code, once with HSE06 and twice with dielectric-dependent PBE0, 6 runs (115 atoms): 352 to 670 s each on 16 vCPUs (AMD EPYC, Intel Xeon).", "melt and quench of the film with PET-MAD, 16 runs (141 atoms): 2,370 to 2,700 s each on 4 vCPUs (AMD EPYC).", "relaxation of the sheet on the film with PET-MAD and D3, 16 runs (177 atoms): 572 to 743 s each on 4 vCPUs (AMD EPYC).", "r²SCAN+rVV10 relaxation of the stack in our DFT code, 16 runs (177 atoms): 87 to 175 s each on 16 vCPUs (AMD EPYC, Intel Xeon)."]}